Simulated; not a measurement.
{"material": "VNi₂ on CdZnTe₂(001)", "family": "metallic compounds on III–V and II–VI semiconductors", "design": {"semiconductor": "CdZnTe2", "face": "(001)", "contact": "VNi2"}, "name": "VNi₂ on CdZnTe₂(001)", "semiconductor": "CdZnTe2", "semiconductor_face": "(001)", "contact": "VNi2", "contact_structure": "relaxed from COD 1523674", "contact_space_group": "Immm", "spin": "none, so any magnetic order is left out", "terminating_element": null, "segregated_element": null, "method": "Periodic cells of alternating semiconductor and contact, each with two interfaces and its own orientation of the contact, which takes the strain. The learned potential PET-MAD chose each cell's endings and arrangement. Our DFT code then relaxed all but the semiconductor's middle in r²SCAN (PAW, 480 eV). A barrier joins r²SCAN's Fermi level to the bulk's HSE06 band edges through the electrostatic potential in that middle, with spin–orbit coupling in the valence edge. It and the interface energy are means of the cell's two interfaces. The interface energy is against the bulk semiconductor and the strained contact, whose strain energy is the learned potential's, at the chemical potentials given, which are in the middle of any range that is left free, and against the pure element for any added atoms. That with no reservoir has each cell at the potentials that favour it least, of those that the two crystals allow with the difference between the two mixed elements held as given. A relaxation has settled once its forces are under 0.12 eV/Å and the next step promises under 0.03 eV, or once they are under 0.35 eV/Å and two steps have gained under 0.03 eV.", "check_against_measurements": {"summary": "This method failed its comparison with measurements on such contacts. Against 47 published barriers of cleanly laid contacts on III–V crystals, nearly all pure metals and two on an antimony-covered face, it was 0.30 eV off (root mean square), and 0.19 eV too low on average. The difference between two contacts on one crystal was 0.22 eV off, which is worse than the 0.17 eV of predicting none, though the difference between two semiconductors under one metal did beat that. These compounds, the ordered alloys and interface energies are unchecked. So these values are this method's, and aren't known to be a real contact's.", "properties": {}}, "notes": ["every interface is clean and at 0 K; the search lets the outer 3 to 4 Å of each crystal mix, which for a reactive metal can take up most or all of the contact, as that may be only 11 Å thick", "the search is short and can miss the lowest arrangement, and the barriers have no image lowering or band bending", "the k-mesh is shifted to leave out the zone's centre, so states at a band's very edge aren't sampled; a negative barrier means that the Fermi level lies in the band, and its size is rough", "VASP supplied the band edges' small steps from the k-mesh to the true extrema, and the spin–orbit shift", "the two mixed elements' chemical potentials differ as the energies of formation of CdTe and ZnTe do, or as nearly as the contact allows", "CdZnTe₂ is an ordered crystal, which stands for the alloy with equal parts", "a parent compound's calculated gap is 0.2 to 0.4 eV too narrow, so this crystal's is probably narrower than the real alloy's", "the comparison with measurements above has no II–VI crystal; in a separate one, electron barriers on ZnS, ZnTe and CdTe were nearly 0.4 eV too low"], "caution": "Some of these results are doubtful; see the notes after them.", "electron_barrier_eV": 0.82, "hole_barrier_eV": 0.66, "hse06_band_gap_eV": 1.48, "interface_energy_J_per_m2": 1.26, "interface_energy_with_no_reservoir_J_per_m2": 1.54, "values_are": "means over the cells", "cells_without_a_result": 0, "barrier_standard_error_eV": 0.08, "barrier_standard_error_is": "from the 0.14 eV by which such a contact's cells usually scatter", "chemical_potentials_against_the_elements_eV": {"Cd": -0.56, "Zn": -0.56, "Te": -0.56, "V": -0.34, "Ni": -0.17}, "cells": [{"contact_face": "(001)", "contact_strains_percent": [3.2, -2.7], "area_angstrom2": 79.8, "formula": "Cd16Ni72Te37V36Zn15", "electron_barrier_eV": 0.88, "hole_barrier_eV": 0.59, "interface_energy_J_per_m2": 1.05, "rough_electron_barriers_at_the_semiconductors_upper_and_lower_faces_from_the_field_in_its_middle_eV": [0.75, 1.02], "depth_of_the_deepest_atom_whose_bonding_differs_from_the_bulks_angstrom": 3.4, "k_mesh": [4, 2, 1], "largest_force_eV_per_angstrom": 0.083, "relaxation_settled": true, "thickest_mixed_layer_angstrom": 0.0, "contact_atoms": 108, "contact_atoms_over_3.6_angstrom_from_the_semiconductors": 73, "structure_from_the_learned_potential": {"lattice_angstrom": [[4.468, 4.468, 0.0], [-8.936, 8.936, 0.0], [2.647, -6.269, 42.099]], "species": ["Ni", "Ni", "Ni", "Ni", "Ni", "Ni", "Ni", "Ni", "Ni", "V", "V", "V", "V", "V", "V", "V", "V", "V", "Ni", "Ni", "Ni", "Ni", "Ni", "Ni", "Ni", "Ni", "Ni", "Te", "Te", "Te", "Te", "Cd", "Cd", "Cd", "Cd", "Te", "Te", "Te", "Te", "Zn", "Zn", "Zn", "Zn", "Te", "Te", "Te", "Te", "Cd", "Cd", "Cd", "Cd", "Te", "Te", "Te", "Te", "Zn", "Zn", "Zn", "Zn", "Te", "Te", "Te", "Te", "Cd", "Cd", "Cd", "Cd", "Te", "Te", "Te", "Te", "Zn", "Zn", "Zn", "Zn", "Te", "Te", "Te", "Te", "Cd", "Cd", "Cd", "Cd", "Te", "Te", "Te", "Te", "Zn", "Zn", "Zn", "Te", "Te", "Te", "Te", "Te", "Ni", "Ni", "Ni", "Ni", "Ni", "Ni", "Ni", "Ni", "Ni", "V", "V", "V", "V", "V", "V", "V", "V", "V", "Ni", "Ni", "Ni", "Ni", "Ni", "Ni", "Ni", "Ni", "Ni", "Ni", "Ni", "Ni", "Ni", "Ni", "Ni", "Ni", "Ni", "Ni", "V", "V", "V", "V", "V", "V", "V", "V", "V", "Ni", "Ni", "Ni", "Ni", "Ni", "Ni", "Ni", "Ni", "Ni", "Ni", "Ni", "Ni", "Ni", "Ni", "Ni", "Ni", "Ni", "Ni", "V", "V", "V", "V", "V", "V", "V", "V", "V", "Ni", "Ni", "Ni", "Ni", "Ni", "Ni", "Ni", "Ni", "Ni"], "cartesian_positions_angstrom": [[-6.042, 6.625, -16.375], [-5.042, 11.614, -16.36], [-2.619, 6.094, -16.345], [-5.518, 9.137, -16.346], [-2.127, 8.58, -16.34], [0.392, 3.136, -16.307], [-0.08, 0.665, -16.307], [0.871, 5.631, -16.286], [-3.108, 3.628, -16.291], [-4.113, 7.559, -15.234], [-3.512, 10.21, -15.212], [2.346, 4.07, -15.144], [-1.094, 4.698, -15.136], [-1.592, 2.142, -15.123], [-4.688, 4.996, -15.132], [-7.427, 8.216, -15.091], [-7.005, 10.57, -14.922], [-0.672, 7.107, -14.886], [-4.897, 11.626, -13.899], [-2.861, 6.08, -13.862], [-0.203, 0.679, -13.819], [0.277, 3.171, -13.806], [-5.966, 6.623, -13.798], [-5.138, 9.11, -13.799], [-2.499, 8.618, -13.785], [-2.938, 3.577, -13.766], [0.988, 5.617, -13.752], [-0.446, 8.956, -12.455], [-7.166, 8.894, -12.401], [2.376, 3.853, -12.406], [-1.142, 4.965, -12.411], [-3.536, 10.386, -11.997], [-3.945, 7.446, -11.869], [1.954, 6.741, -11.368], [-6.786, 10.891, -10.098], [-4.214, 11.069, -9.288], [-0.113, 6.736, -9.384], [-0.385, 2.239, -9.268], [-4.758, 6.749, -9.324], [0.036, 8.925, -7.939], [-4.423, 8.813, -7.814], [-0.008, 0.016, -7.807], [-0.02, 4.597, -7.864], [-2.234, 8.936, -6.376], [-6.702, 8.936, -6.376], [2.234, 4.468, -6.376], [-2.234, 4.468, -6.376], [-2.234, 6.702, -4.653], [-6.702, 6.702, -4.653], [2.234, 2.234, -4.653], [2.234, 6.702, -4.653], [0.0, 6.702, -2.929], [-4.468, 6.702, -2.929], [-4.468, 11.169, -2.929], [0.0, 2.234, -2.929], [0.0, 8.936, -1.464], [-4.468, 8.936, -1.464], [0.0, 0.0, -1.464], [0.0, 4.468, -1.464], [-2.234, 8.936, 0.0], [-6.702, 8.936, 0.0], [2.234, 4.468, 0.0], [-2.234, 4.468, 0.0], [-2.234, 6.702, 1.724], [-6.702, 6.702, 1.724], [2.234, 2.234, 1.724], [2.234, 6.702, 1.724], [0.0, 6.702, 3.447], [-4.468, 6.702, 3.447], [-4.468, 11.169, 3.447], [0.0, 2.234, 3.447], [0.0, 8.936, 4.912], [-4.468, 8.936, 4.912], [0.0, 0.0, 4.912], [0.0, 4.468, 4.912], [-2.234, 8.936, 6.376], [-6.702, 8.936, 6.376], [2.234, 4.468, 6.376], [-2.234, 4.468, 6.376], [-2.136, 6.697, 8.094], [-6.612, 6.674, 8.124], [2.213, 2.231, 8.109], [2.177, 6.707, 8.077], [-0.036, 2.566, 9.764], [-4.386, 6.883, 9.799], [0.03, 6.517, 9.898], [-4.5, 11.057, 10.058], [-0.03, 0.152, 10.333], [-4.26, 4.472, 10.526], [-4.851, 10.803, 12.834], [-2.625, 4.737, 12.955], [-1.907, 8.313, 13.069], [1.119, 4.624, 13.103], [-5.63, 7.617, 13.128], [0.337, 0.646, 13.148], [-3.675, 6.712, 14.39], [-6.463, 9.766, 14.412], [-3.284, 11.858, 14.443], [2.913, 3.373, 14.457], [-3.775, 9.274, 14.456], [-0.494, 6.309, 14.452], [-0.908, 3.827, 14.489], [2.92, 5.889, 14.524], [0.047, 8.762, 14.551], [0.715, 2.372, 15.569], [-1.557, 10.275, 15.576], [1.06, 4.797, 15.785], [-1.95, 7.859, 15.789], [1.501, 7.307, 15.776], [-2.386, 5.261, 15.807], [-5.436, 8.113, 15.842], [-8.811, 8.981, 15.87], [-4.892, 10.797, 15.894], [-3.918, 6.765, 16.968], [-0.89, 3.808, 16.973], [-6.829, 9.789, 16.997], [-0.457, 6.309, 16.986], [-2.939, 11.778, 17.005], [-3.456, 9.263, 17.007], [2.593, 3.374, 17.008], [0.012, 8.801, 16.99], [3.056, 5.854, 17.002], [-1.951, 7.784, 18.244], [-1.458, 10.282, 18.194], [-4.892, 10.785, 18.293], [-5.391, 8.29, 18.273], [-4.39, 13.272, 18.272], [1.067, 4.842, 18.24], [0.604, 2.342, 18.185], [1.537, 7.322, 18.213], [-2.423, 5.295, 18.23], [-3.408, 9.281, 19.528], [-2.903, 11.772, 19.526], [2.548, 3.349, 19.513], [-6.88, 9.789, 19.522], [3.05, 5.834, 19.492], [-0.445, 6.31, 19.495], [-0.915, 3.819, 19.477], [0.036, 8.794, 19.493], [-3.92, 6.787, 19.498], [-1.934, 7.793, 20.767], [-1.429, 10.276, 20.762], [-4.896, 10.776, 20.784], [-5.394, 8.296, 20.781], [-4.396, 13.26, 20.769], [1.055, 4.827, 20.748], [0.57, 2.34, 20.744], [1.542, 7.308, 20.741], [-2.428, 5.311, 20.748], [-3.41, 9.286, 22.032], [-2.91, 11.762, 22.02], [2.548, 3.333, 22.0], [-6.885, 9.783, 22.024], [3.043, 5.82, 21.983], [-0.44, 6.311, 21.998], [-0.931, 3.826, 21.981], [0.057, 8.794, 22.013], [-3.912, 6.808, 22.014], [-4.911, 10.769, 23.286], [-4.401, 13.25, 23.258], [1.054, 4.823, 23.226], [0.57, 2.331, 23.243], [1.541, 7.315, 23.241], [-1.915, 7.799, 23.284], [-2.423, 5.326, 23.252], [-1.417, 10.274, 23.283], [-5.415, 8.296, 23.29], [-3.419, 9.282, 24.552], [-2.927, 11.746, 24.531], [2.536, 3.321, 24.509], [-6.904, 9.771, 24.59], [3.042, 5.816, 24.473], [-0.417, 6.315, 24.524], [-0.923, 3.826, 24.481], [0.073, 8.801, 24.578], [-3.912, 6.825, 24.531]]}, "structure_relaxed_in_r2scan": {"lattice_angstrom": [[4.468, 4.468, 0.0], [-8.936, 8.936, 0.0], [2.655, -6.254, 42.138]], "species": ["Ni", "Ni", "Ni", "Ni", "Ni", "Ni", "Ni", "Ni", "Ni", "V", "V", "V", "V", "V", "V", "V", "V", "V", "Ni", "Ni", "Ni", "Ni", "Ni", "Ni", "Ni", "Ni", "Ni", "Te", "Te", "Te", "Te", "Cd", "Cd", "Cd", "Cd", "Te", "Te", "Te", "Te", "Zn", "Zn", "Zn", "Zn", "Te", "Te", "Te", "Te", "Cd", "Cd", "Cd", "Cd", "Te", "Te", "Te", "Te", "Zn", "Zn", "Zn", "Zn", "Te", "Te", "Te", "Te", "Cd", "Cd", "Cd", "Cd", "Te", "Te", "Te", "Te", "Zn", "Zn", "Zn", "Zn", "Te", "Te", "Te", "Te", "Cd", "Cd", "Cd", "Cd", "Te", "Te", "Te", "Te", "Zn", "Zn", "Zn", "Te", "Te", "Te", "Te", "Te", "Ni", "Ni", "Ni", "Ni", "Ni", "Ni", "Ni", "Ni", "Ni", "V", "V", "V", "V", "V", "V", "V", "V", "V", "Ni", "Ni", "Ni", "Ni", "Ni", "Ni", "Ni", "Ni", "Ni", "Ni", "Ni", "Ni", "Ni", "Ni", "Ni", "Ni", "Ni", "Ni", "V", "V", "V", "V", "V", "V", "V", "V", "V", "Ni", "Ni", "Ni", "Ni", "Ni", "Ni", "Ni", "Ni", "Ni", "Ni", "Ni", "Ni", "Ni", "Ni", "Ni", "Ni", "Ni", "Ni", "V", "V", "V", "V", "V", "V", "V", "V", "V", "Ni", "Ni", "Ni", "Ni", "Ni", "Ni", "Ni", "Ni", "Ni"], "cartesian_positions_angstrom": [[-6.034, 6.616, -16.379], [-5.029, 11.618, -16.378], [-2.646, 6.068, -16.344], [-5.508, 9.132, -16.351], [-2.146, 8.564, -16.34], [0.398, 3.139, -16.318], [-0.073, 0.659, -16.327], [0.849, 5.614, -16.286], [-3.122, 3.612, -16.305], [-4.112, 7.567, -15.22], [-3.503, 10.196, -15.209], [2.364, 4.107, -15.175], [-1.121, 4.641, -15.158], [-1.597, 2.127, -15.092], [-4.695, 4.981, -15.169], [-7.434, 8.197, -15.128], [-6.997, 10.572, -14.966], [-0.694, 7.084, -14.887], [-4.921, 11.619, -13.929], [-2.884, 6.055, -13.858], [-0.14, 0.643, -13.839], [0.312, 3.163, -13.832], [-5.975, 6.633, -13.802], [-5.166, 9.121, -13.819], [-2.466, 8.602, -13.797], [-3.001, 3.577, -13.782], [0.967, 5.607, -13.767], [-0.453, 9.035, -12.445], [-7.138, 8.834, -12.392], [2.392, 3.864, -12.427], [-1.148, 4.924, -12.437], [-3.567, 10.381, -12.026], [-3.883, 7.47, -11.858], [1.832, 6.743, -11.388], [-6.796, 10.896, -10.064], [-4.213, 11.074, -9.293], [-0.181, 6.742, -9.369], [-0.41, 2.248, -9.287], [-4.737, 6.752, -9.316], [0.046, 8.923, -7.928], [-4.425, 8.825, -7.812], [-0.012, 0.044, -7.811], [-0.018, 4.599, -7.861], [-2.234, 8.936, -6.376], [-6.702, 8.936, -6.376], [2.234, 4.468, -6.376], [-2.234, 4.468, -6.376], [-2.234, 6.702, -4.653], [-6.702, 6.702, -4.653], [2.234, 2.234, -4.653], [2.234, 6.702, -4.653], [0.0, 6.702, -2.929], [-4.468, 6.702, -2.929], [-4.468, 11.169, -2.929], [0.0, 2.234, -2.929], [0.0, 8.936, -1.464], [-4.468, 8.936, -1.464], [0.0, 0.0, -1.464], [0.0, 4.468, -1.464], [-2.234, 8.936, 0.0], [-6.702, 8.936, 0.0], [2.234, 4.468, 0.0], [-2.234, 4.468, 0.0], [-2.234, 6.702, 1.724], [-6.702, 6.702, 1.724], [2.234, 2.234, 1.724], [2.234, 6.702, 1.724], [0.0, 6.702, 3.447], [-4.468, 6.702, 3.447], [-4.468, 11.169, 3.447], [0.0, 2.234, 3.447], [0.0, 8.936, 4.912], [-4.468, 8.936, 4.912], [0.0, 0.0, 4.912], [0.0, 4.468, 4.912], [-2.234, 8.936, 6.376], [-6.702, 8.936, 6.376], [2.234, 4.468, 6.376], [-2.234, 4.468, 6.376], [-2.144, 6.7, 8.083], [-6.626, 6.674, 8.119], [2.19, 2.231, 8.108], [2.182, 6.704, 8.066], [-0.051, 2.557, 9.764], [-4.393, 6.886, 9.786], [0.03, 6.516, 9.872], [-4.52, 11.047, 10.058], [-0.039, 0.14, 10.342], [-4.241, 4.473, 10.452], [-4.853, 10.808, 12.841], [-2.62, 4.682, 12.98], [-1.929, 8.306, 13.053], [1.136, 4.645, 13.114], [-5.611, 7.642, 13.125], [0.347, 0.591, 13.122], [-3.656, 6.72, 14.375], [-6.492, 9.765, 14.422], [-3.251, 11.857, 14.455], [2.917, 3.388, 14.469], [-3.778, 9.259, 14.456], [-0.557, 6.309, 14.464], [-0.877, 3.825, 14.504], [2.987, 5.873, 14.521], [0.01, 8.768, 14.523], [0.726, 2.371, 15.574], [-1.558, 10.278, 15.568], [1.084, 4.84, 15.805], [-1.958, 7.849, 15.816], [1.515, 7.334, 15.717], [-2.417, 5.22, 15.819], [-5.45, 8.118, 15.861], [-8.789, 8.982, 15.885], [-4.888, 10.806, 15.886], [-3.924, 6.765, 16.966], [-0.873, 3.823, 16.982], [-6.81, 9.793, 17.002], [-0.461, 6.307, 16.978], [-2.939, 11.784, 17.013], [-3.46, 9.261, 17.0], [2.603, 3.391, 16.999], [-0.002, 8.801, 16.981], [3.07, 5.865, 17.001], [-1.958, 7.778, 18.248], [-1.463, 10.281, 18.204], [-4.891, 10.793, 18.296], [-5.384, 8.288, 18.281], [-4.386, 13.281, 18.273], [1.08, 4.852, 18.24], [0.625, 2.348, 18.191], [1.537, 7.33, 18.196], [-2.434, 5.295, 18.233], [-3.408, 9.287, 19.539], [-2.904, 11.78, 19.539], [2.557, 3.361, 19.521], [-6.874, 9.78, 19.536], [3.061, 5.855, 19.493], [-0.442, 6.305, 19.495], [-0.907, 3.823, 19.478], [0.032, 8.79, 19.501], [-3.925, 6.782, 19.512], [-1.934, 7.79, 20.779], [-1.43, 10.276, 20.772], [-4.896, 10.781, 20.799], [-5.389, 8.3, 20.799], [-4.398, 13.264, 20.784], [1.065, 4.834, 20.756], [0.581, 2.345, 20.751], [1.544, 7.315, 20.742], [-2.426, 5.313, 20.759], [-3.407, 9.286, 22.05], [-2.91, 11.763, 22.039], [2.545, 3.334, 22.016], [-6.887, 9.782, 22.047], [3.043, 5.827, 21.996], [-0.427, 6.317, 22.011], [-0.919, 3.829, 21.992], [0.059, 8.797, 22.031], [-3.912, 6.808, 22.032], [-4.91, 10.769, 23.306], [-4.41, 13.24, 23.283], [1.064, 4.828, 23.241], [0.562, 2.326, 23.255], [1.56, 7.331, 23.254], [-1.913, 7.795, 23.301], [-2.409, 5.338, 23.273], [-1.416, 10.276, 23.302], [-5.414, 8.301, 23.312], [-3.414, 9.286, 24.592], [-2.927, 11.746, 24.557], [2.521, 3.315, 24.532], [-6.919, 9.768, 24.613], [3.042, 5.817, 24.503], [-0.388, 6.325, 24.546], [-0.905, 3.834, 24.508], [0.088, 8.812, 24.595], [-3.912, 6.837, 24.555]]}}, {"contact_face": "(013)", "contact_strains_percent": [1.1, -2.9], "area_angstrom2": 79.8, "formula": "Cd16Ni70Te36V35Zn16", "electron_barrier_eV": 0.83, "hole_barrier_eV": 0.65, "interface_energy_J_per_m2": 1.52, "depth_of_the_deepest_atom_whose_bonding_differs_from_the_bulks_angstrom": 3.5, "k_mesh": [4, 4, 1], "largest_force_eV_per_angstrom": 0.065, "relaxation_settled": true, "thickest_mixed_layer_angstrom": 0.0, "contact_atoms": 105, "contact_atoms_over_3.6_angstrom_from_the_semiconductors": 75, "structure_from_the_learned_potential": {"lattice_angstrom": [[8.936, 0.0, 0.0], [0.0, 8.936, 0.0], [-1.8, 4.41, 41.513]], "species": ["Ni", "Ni", "Ni", "V", "Ni", "Ni", "Ni", "Ni", "V", "V", "Ni", "V", "V", "Ni", "Ni", "Ni", "V", "Ni", "V", "Ni", "Ni", "Ni", "V", "V", "Ni", "V", "Ni", "Ni", "Ni", "Ni", "Te", "Te", "Te", "Te", "Cd", "Cd", "Cd", "Cd", "Te", "Te", "Te", "Te", "Zn", "Zn", "Zn", "Zn", "Te", "Te", "Te", "Te", "Cd", "Cd", "Cd", "Cd", "Te", "Te", "Te", "Te", "Zn", "Zn", "Zn", "Zn", "Te", "Te", "Te", "Te", "Cd", "Cd", "Cd", "Cd", "Te", "Te", "Te", "Te", "Zn", "Zn", "Zn", "Zn", "Te", "Te", "Te", "Te", "Cd", "Cd", "Cd", "Cd", "Te", "Te", "Te", "Te", "Zn", "Zn", "Te", "Te", "Zn", "Zn", "Te", "Te", "Ni", "Ni", "Ni", "Ni", "Ni", "V", "V", "Ni", "Ni", "V", "V", "V", "Ni", "Ni", "Ni", "Ni", "Ni", "V", "V", "Ni", "V", "V", "Ni", "Ni", "Ni", "Ni", "V", "Ni", "Ni", "Ni", "Ni", "Ni", "Ni", "Ni", "Ni", "V", "V", "V", "V", "V", "Ni", "Ni", "Ni", "Ni", "Ni", "Ni", "Ni", "Ni", "Ni", "Ni", "V", "V", "V", "V", "V", "Ni", "Ni", "Ni", "Ni", "Ni", "Ni", "Ni", "Ni", "Ni", "Ni", "V", "V", "V", "V", "V", "Ni", "Ni", "Ni", "Ni", "Ni"], "cartesian_positions_angstrom": [[4.354, 1.359, -16.65], [7.923, 6.717, -16.633], [2.558, 3.151, -16.637], [4.956, 3.743, -16.656], [0.789, 4.914, -16.61], [6.138, 8.507, -16.604], [3.76, 7.913, -16.612], [5.548, 6.13, -16.612], [3.171, 5.544, -16.632], [1.371, 7.299, -16.609], [7.345, 4.333, -16.585], [8.529, 0.173, -16.594], [6.75, 1.952, -16.6], [1.969, 0.766, -16.564], [0.178, 2.526, -16.55], [5.916, 4.808, -14.633], [3.041, 1.811, -14.636], [2.421, 8.251, -14.619], [8.361, 5.419, -14.622], [3.62, 4.146, -14.63], [4.16, 6.53, -14.609], [5.401, 2.404, -14.618], [1.207, 3.534, -14.601], [4.734, 8.945, -14.605], [0.001, 7.739, -14.582], [6.55, 7.148, -14.587], [7.172, 0.612, -14.563], [7.783, 3.011, -14.502], [1.782, 5.915, -14.519], [0.641, 1.203, -14.445], [7.026, 4.537, -12.466], [2.23, 0.497, -12.458], [2.545, 4.451, -12.418], [6.08, 8.623, -12.343], [8.219, 1.746, -12.21], [0.697, 6.795, -12.213], [6.499, 6.525, -10.254], [2.409, 2.467, -10.187], [0.155, 6.737, -9.392], [8.744, 2.219, -9.385], [4.903, 2.237, -9.278], [4.024, 6.68, -9.26], [0.004, 0.019, -7.828], [-0.003, 4.485, -7.842], [4.47, -0.008, -7.873], [4.473, 4.456, -7.856], [6.702, 8.936, -6.376], [6.702, 4.468, -6.376], [2.234, 0.0, -6.376], [2.234, 4.468, -6.376], [6.702, 6.702, -4.653], [6.702, 2.234, -4.653], [2.234, 6.702, -4.653], [2.234, 2.234, -4.653], [8.936, 6.702, -2.929], [0.0, 2.234, -2.929], [4.468, 6.702, -2.929], [4.468, 2.234, -2.929], [0.0, 0.0, -1.464], [0.0, 4.468, -1.464], [4.468, 0.0, -1.464], [4.468, 4.468, -1.464], [6.702, 8.936, 0.0], [6.702, 4.468, 0.0], [2.234, 0.0, 0.0], [2.234, 4.468, 0.0], [6.702, 6.702, 1.724], [6.702, 2.234, 1.724], [2.234, 6.702, 1.724], [2.234, 2.234, 1.724], [8.936, 6.702, 3.447], [0.0, 2.234, 3.447], [4.468, 6.702, 3.447], [4.468, 2.234, 3.447], [0.0, 0.0, 4.912], [0.0, 4.468, 4.912], [4.468, 0.0, 4.912], [4.468, 4.468, 4.912], [6.702, 8.936, 6.376], [6.702, 4.468, 6.376], [2.234, 0.0, 6.376], [2.234, 4.468, 6.376], [6.69, 6.709, 8.111], [6.711, 2.234, 8.095], [2.189, 6.696, 8.089], [2.259, 2.232, 8.124], [8.93, 1.882, 9.757], [4.502, 2.569, 9.782], [4.426, 6.692, 9.891], [0.005, 6.72, 9.924], [8.808, 4.239, 10.618], [4.543, 0.211, 10.682], [2.444, 0.523, 12.434], [6.746, 4.156, 12.503], [4.505, 6.021, 12.512], [0.506, 7.401, 12.55], [1.831, 4.575, 12.565], [6.625, 8.579, 12.57], [0.995, 6.01, 14.524], [8.128, 7.796, 14.572], [5.236, 4.852, 14.581], [3.412, 6.61, 14.634], [1.599, 8.39, 14.645], [4.015, 0.065, 14.653], [0.404, 3.607, 14.674], [8.746, 1.241, 14.687], [7.0, 3.018, 14.695], [2.202, 1.887, 14.704], [7.618, 5.434, 14.699], [5.723, 7.215, 14.701], [4.617, 2.462, 14.71], [6.336, 0.73, 14.734], [2.904, 4.179, 14.722], [8.622, 6.462, 16.635], [1.441, 4.664, 16.636], [2.044, 7.03, 16.672], [0.254, 8.822, 16.679], [6.814, 8.223, 16.672], [3.849, 5.249, 16.69], [5.601, 3.455, 16.708], [5.011, 1.074, 16.705], [2.637, 0.485, 16.681], [3.23, 2.862, 16.713], [6.23, 5.84, 16.692], [7.399, 1.68, 16.735], [7.997, 4.074, 16.706], [4.426, 7.636, 16.709], [0.846, 2.283, 16.718], [4.852, 6.267, 18.739], [6.631, 4.478, 18.745], [3.06, 8.057, 18.731], [8.415, 2.698, 18.753], [1.27, 0.911, 18.733], [1.858, 3.305, 18.743], [3.644, 1.5, 18.765], [0.081, 5.087, 18.729], [5.448, 8.646, 18.748], [7.239, 6.858, 18.736], [7.827, 0.307, 18.754], [0.682, 7.466, 18.73], [6.032, 2.097, 18.765], [2.465, 5.676, 18.732], [4.249, 3.887, 18.757], [2.892, 4.324, 20.79], [4.679, 2.53, 20.801], [1.107, 6.108, 20.781], [6.47, 0.74, 20.8], [8.259, 7.889, 20.791], [8.848, 1.341, 20.798], [1.7, 8.491, 20.785], [7.062, 3.127, 20.807], [3.491, 6.7, 20.787], [5.279, 4.914, 20.8], [5.879, 7.292, 20.802], [7.662, 5.508, 20.803], [4.087, 0.146, 20.799], [0.508, 3.728, 20.801], [2.294, 1.942, 20.796], [0.94, 2.372, 22.842], [2.732, 0.589, 22.831], [8.09, 4.154, 22.859], [4.526, 7.729, 22.84], [6.306, 5.938, 22.858], [6.908, 8.313, 22.859], [8.683, 6.533, 22.856], [5.113, 1.171, 22.85], [1.528, 4.757, 22.846], [3.324, 2.976, 22.837], [3.926, 5.35, 22.852], [5.707, 3.562, 22.862], [2.135, 7.14, 22.833], [7.496, 1.767, 22.856], [0.351, 8.925, 22.846]]}, "structure_relaxed_in_r2scan": {"lattice_angstrom": [[8.936, 0.0, 0.0], [0.0, 8.936, 0.0], [-1.793, 4.418, 41.547]], "species": ["Ni", "Ni", "Ni", "V", "Ni", "Ni", "Ni", "Ni", "V", "V", "Ni", "V", "V", "Ni", "Ni", "Ni", "V", "Ni", "V", "Ni", "Ni", "Ni", "V", "V", "Ni", "V", "Ni", "Ni", "Ni", "Ni", "Te", "Te", "Te", "Te", "Cd", "Cd", "Cd", "Cd", "Te", "Te", "Te", "Te", "Zn", "Zn", "Zn", "Zn", "Te", "Te", "Te", "Te", "Cd", "Cd", "Cd", "Cd", "Te", "Te", "Te", "Te", "Zn", "Zn", "Zn", "Zn", "Te", "Te", "Te", "Te", "Cd", "Cd", "Cd", "Cd", "Te", "Te", "Te", "Te", "Zn", "Zn", "Zn", "Zn", "Te", "Te", "Te", "Te", "Cd", "Cd", "Cd", "Cd", "Te", "Te", "Te", "Te", "Zn", "Zn", "Te", "Te", "Zn", "Zn", "Te", "Te", "Ni", "Ni", "Ni", "Ni", "Ni", "V", "V", "Ni", "Ni", "V", "V", "V", "Ni", "Ni", "Ni", "Ni", "Ni", "V", "V", "Ni", "V", "V", "Ni", "Ni", "Ni", "Ni", "V", "Ni", "Ni", "Ni", "Ni", "Ni", "Ni", "Ni", "Ni", "V", "V", "V", "V", "V", "Ni", "Ni", "Ni", "Ni", "Ni", "Ni", "Ni", "Ni", "Ni", "Ni", "V", "V", "V", "V", "V", "Ni", "Ni", "Ni", "Ni", "Ni", "Ni", "Ni", "Ni", "Ni", "Ni", "V", "V", "V", "V", "V", "Ni", "Ni", "Ni", "Ni", "Ni"], "cartesian_positions_angstrom": [[4.353, 1.361, -16.666], [7.928, 6.71, -16.647], [2.568, 3.156, -16.67], [4.966, 3.741, -16.668], [0.801, 4.92, -16.634], [6.143, 8.518, -16.606], [3.763, 7.912, -16.624], [5.557, 6.139, -16.62], [3.186, 5.545, -16.64], [1.374, 7.303, -16.632], [7.361, 4.331, -16.607], [8.528, 0.176, -16.592], [6.75, 1.958, -16.593], [1.97, 0.769, -16.581], [0.184, 2.529, -16.562], [5.921, 4.783, -14.659], [3.022, 1.815, -14.673], [2.406, 8.244, -14.639], [8.36, 5.392, -14.646], [3.606, 4.125, -14.639], [4.157, 6.509, -14.602], [5.378, 2.386, -14.6], [1.191, 3.523, -14.609], [4.734, 8.916, -14.604], [-0.003, 7.713, -14.617], [6.556, 7.142, -14.564], [7.162, 0.587, -14.537], [7.767, 2.985, -14.506], [1.777, 5.906, -14.51], [0.643, 1.179, -14.44], [6.999, 4.512, -12.483], [2.262, 0.499, -12.474], [2.56, 4.51, -12.456], [6.066, 8.677, -12.322], [8.245, 1.736, -12.219], [0.554, 6.823, -12.255], [6.511, 6.541, -10.276], [2.413, 2.473, -10.221], [0.17, 6.73, -9.386], [8.751, 2.229, -9.383], [4.905, 2.25, -9.275], [4.032, 6.687, -9.264], [0.004, 0.024, -7.831], [-0.006, 4.488, -7.837], [4.469, 0.001, -7.882], [4.47, 4.466, -7.858], [6.702, 8.936, -6.376], [6.702, 4.468, -6.376], [2.234, 0.0, -6.376], [2.234, 4.468, -6.376], [6.702, 6.702, -4.653], [6.702, 2.234, -4.653], [2.234, 6.702, -4.653], [2.234, 2.234, -4.653], [8.936, 6.702, -2.929], [0.0, 2.234, -2.929], [4.468, 6.702, -2.929], [4.468, 2.234, -2.929], [0.0, 0.0, -1.464], [0.0, 4.468, -1.464], [4.468, 0.0, -1.464], [4.468, 4.468, -1.464], [6.702, 8.936, 0.0], [6.702, 4.468, 0.0], [2.234, 0.0, 0.0], [2.234, 4.468, 0.0], [6.702, 6.702, 1.724], [6.702, 2.234, 1.724], [2.234, 6.702, 1.724], [2.234, 2.234, 1.724], [8.936, 6.702, 3.447], [0.0, 2.234, 3.447], [4.468, 6.702, 3.447], [4.468, 2.234, 3.447], [0.0, 0.0, 4.912], [0.0, 4.468, 4.912], [4.468, 0.0, 4.912], [4.468, 4.468, 4.912], [6.702, 8.936, 6.376], [6.702, 4.468, 6.376], [2.234, 0.0, 6.376], [2.234, 4.468, 6.376], [6.68, 6.709, 8.103], [6.688, 2.235, 8.089], [2.18, 6.695, 8.095], [2.228, 2.231, 8.12], [8.901, 1.884, 9.753], [4.476, 2.565, 9.768], [4.432, 6.672, 9.882], [-0.012, 6.732, 9.91], [8.797, 4.248, 10.612], [4.512, 0.202, 10.664], [2.394, 0.524, 12.413], [6.689, 4.144, 12.517], [4.484, 6.131, 12.524], [0.516, 7.378, 12.54], [1.825, 4.567, 12.572], [6.645, 8.578, 12.578], [1.012, 6.011, 14.519], [8.152, 7.805, 14.562], [5.244, 4.854, 14.561], [3.433, 6.617, 14.652], [1.616, 8.395, 14.62], [4.016, 0.065, 14.617], [0.403, 3.617, 14.696], [8.76, 1.258, 14.656], [7.022, 3.032, 14.688], [2.241, 1.873, 14.702], [7.625, 5.449, 14.696], [5.752, 7.21, 14.723], [4.638, 2.47, 14.685], [6.358, 0.722, 14.74], [2.907, 4.186, 14.727], [8.618, 6.456, 16.635], [1.435, 4.658, 16.64], [2.039, 7.028, 16.67], [0.247, 8.822, 16.661], [6.812, 8.209, 16.678], [3.846, 5.241, 16.699], [5.598, 3.441, 16.706], [4.999, 1.065, 16.695], [2.626, 0.476, 16.677], [3.227, 2.856, 16.72], [6.225, 5.829, 16.704], [7.396, 1.676, 16.733], [7.992, 4.066, 16.722], [4.428, 7.626, 16.707], [0.841, 2.281, 16.72], [4.853, 6.269, 18.745], [6.63, 4.473, 18.753], [3.063, 8.057, 18.73], [8.415, 2.694, 18.759], [1.273, 0.91, 18.727], [1.857, 3.309, 18.744], [3.65, 1.501, 18.768], [0.084, 5.086, 18.742], [5.458, 8.643, 18.749], [7.245, 6.856, 18.747], [7.836, 0.307, 18.755], [0.686, 7.465, 18.734], [6.028, 2.095, 18.776], [2.47, 5.678, 18.738], [4.254, 3.886, 18.77], [2.892, 4.326, 20.8], [4.678, 2.527, 20.817], [1.112, 6.113, 20.785], [6.475, 0.734, 20.806], [8.266, 7.888, 20.796], [8.853, 1.343, 20.803], [1.708, 8.495, 20.79], [7.063, 3.126, 20.82], [3.498, 6.7, 20.798], [5.284, 4.909, 20.816], [5.886, 7.289, 20.817], [7.665, 5.506, 20.82], [4.094, 0.144, 20.807], [0.51, 3.733, 20.82], [2.296, 1.946, 20.805], [0.945, 2.37, 22.854], [2.738, 0.596, 22.84], [8.086, 4.151, 22.875], [4.534, 7.726, 22.855], [6.312, 5.938, 22.878], [6.92, 8.31, 22.87], [8.694, 6.531, 22.869], [5.12, 1.168, 22.868], [1.53, 4.764, 22.869], [3.322, 2.984, 22.859], [3.933, 5.354, 22.876], [5.708, 3.562, 22.889], [2.148, 7.146, 22.843], [7.497, 1.767, 22.872], [0.361, 8.931, 22.857]]}}, {"contact_face": "(001)", "contact_strains_percent": [-0.1, -5.8], "area_angstrom2": 99.8, "formula": "Cd20Ni95Te46V48Zn20", "electron_barrier_eV": 0.74, "hole_barrier_eV": 0.73, "interface_energy_J_per_m2": 1.2, "depth_of_the_deepest_atom_whose_bonding_differs_from_the_bulks_angstrom": 3.6, "k_mesh": [4, 4, 1], "largest_force_eV_per_angstrom": 0.118, "relaxation_settled": true, "thickest_mixed_layer_angstrom": 0.0, "contact_atoms": 143, "contact_atoms_over_3.6_angstrom_from_the_semiconductors": 98, "structure_from_the_learned_potential": {"lattice_angstrom": [[4.468, 8.936, 0.0], [-8.936, 4.468, 0.0], [-3.482, -1.969, 42.211]], "species": ["Ni", "Ni", "Ni", "Ni", "Ni", "Ni", "Ni", "Ni", "Ni", "Ni", "Ni", "Ni", "V", "V", "V", "V", "V", "V", "V", "V", "V", "V", "V", "V", "Ni", "Ni", "Ni", "Ni", "Ni", "Ni", "Ni", "Ni", "Ni", "Ni", "Ni", "Ni", "Te", "Te", "Te", "Te", "Te", "Cd", "Cd", "Cd", "Cd", "Cd", "Te", "Te", "Te", "Te", "Te", "Zn", "Zn", "Zn", "Zn", "Zn", "Te", "Te", "Te", "Te", "Te", "Cd", "Cd", "Cd", "Cd", "Cd", "Te", "Te", "Te", "Te", "Te", "Zn", "Zn", "Zn", "Zn", "Zn", "Te", "Te", "Te", "Te", "Te", "Cd", "Cd", "Cd", "Cd", "Cd", "Te", "Te", "Te", "Te", "Te", "Zn", "Zn", "Zn", "Zn", "Zn", "Te", "Te", "Te", "Te", "Te", "Cd", "Cd", "Cd", "Cd", "Cd", "Te", "Te", "Te", "Te", "Te", "Zn", "Zn", "Zn", "Zn", "Te", "Te", "Te", "Te", "Zn", "Te", "Te", "Ni", "Ni", "Ni", "Ni", "Ni", "Ni", "Ni", "Ni", "Ni", "Ni", "Ni", "V", "V", "V", "V", "V", "V", "V", "V", "V", "V", "V", "V", "Ni", "Ni", "Ni", "Ni", "Ni", "Ni", "Ni", "Ni", "Ni", "Ni", "Ni", "Ni", "Ni", "Ni", "Ni", "Ni", "Ni", "Ni", "Ni", "Ni", "Ni", "Ni", "Ni", "Ni", "V", "V", "V", "V", "V", "V", "V", "V", "V", "V", "V", "V", "Ni", "Ni", "Ni", "Ni", "Ni", "Ni", "Ni", "Ni", "Ni", "Ni", "Ni", "Ni", "Ni", "Ni", "Ni", "Ni", "Ni", "Ni", "Ni", "Ni", "Ni", "Ni", "Ni", "Ni", "V", "V", "V", "V", "V", "V", "V", "V", "V", "V", "V", "V", "Ni", "Ni", "Ni", "Ni", "Ni", "Ni", "Ni", "Ni", "Ni", "Ni", "Ni", "Ni"], "cartesian_positions_angstrom": [[-4.489, 7.278, -16.357], [0.374, 2.08, -16.356], [-3.268, 9.519, -16.337], [0.784, 10.269, -16.335], [-0.442, 8.031, -16.324], [3.645, 8.757, -16.331], [-5.634, 5.035, -16.323], [-2.204, 11.76, -16.311], [-2.565, 3.572, -16.312], [1.549, 4.326, -16.313], [-1.519, 5.79, -16.302], [2.594, 6.534, -16.289], [-6.529, 6.9, -15.18], [-1.642, 1.717, -15.169], [-2.484, 7.622, -15.114], [-1.196, 9.974, -15.075], [-7.792, 4.612, -15.083], [1.516, 8.304, -15.085], [-5.228, 9.209, -15.083], [-0.423, 4.012, -15.068], [-3.652, 5.371, -15.05], [-4.239, 11.367, -14.957], [-4.548, 3.234, -14.92], [0.467, 6.156, -14.879], [2.613, 6.531, -13.788], [-2.146, 11.726, -13.789], [3.441, 8.907, -13.723], [1.821, 4.14, -13.7], [0.389, 2.075, -13.702], [-4.554, 7.292, -13.703], [0.925, 10.217, -13.694], [-1.758, 5.885, -13.684], [-5.941, 5.198, -13.677], [-2.265, 3.397, -13.659], [-3.027, 9.368, -13.613], [-0.684, 8.172, -13.595], [-3.913, 4.713, -12.386], [-0.206, 4.483, -12.339], [-7.941, 4.231, -12.276], [-5.125, 9.448, -12.263], [1.45, 8.126, -12.254], [-1.232, 10.282, -11.837], [-2.403, 7.462, -11.593], [-6.601, 6.818, -11.402], [-2.036, 2.015, -11.339], [2.228, 6.726, -9.64], [0.11, 11.087, -9.453], [-4.424, 6.804, -9.436], [0.089, 2.201, -9.391], [-0.41, 6.68, -9.201], [-4.094, 11.191, -9.18], [-4.465, 4.497, -7.955], [-4.456, 8.92, -7.819], [0.028, 0.048, -7.812], [-0.034, 4.369, -7.832], [-0.016, 8.968, -7.833], [-6.702, 4.468, -6.376], [2.234, 4.468, -6.376], [2.234, 8.936, -6.376], [-2.234, 4.468, -6.376], [-2.234, 8.936, -6.376], [-2.234, 11.169, -4.653], [-6.702, 6.702, -4.653], [2.234, 6.702, -4.653], [-2.234, 2.234, -4.653], [-2.234, 6.702, -4.653], [0.0, 11.169, -2.929], [-4.468, 6.702, -2.929], [-4.468, 11.169, -2.929], [0.0, 2.234, -2.929], [0.0, 6.702, -2.929], [-4.468, 4.468, -1.464], [-4.468, 8.936, -1.464], [0.0, 0.0, -1.464], [0.0, 4.468, -1.464], [0.0, 8.936, -1.464], [-6.702, 4.468, 0.0], [2.234, 4.468, 0.0], [2.234, 8.936, 0.0], [-2.234, 4.468, 0.0], [-2.234, 8.936, 0.0], [-2.234, 11.169, 1.724], [-6.702, 6.702, 1.724], [2.234, 6.702, 1.724], [-2.234, 2.234, 1.724], [-2.234, 6.702, 1.724], [0.0, 11.169, 3.447], [-4.468, 6.702, 3.447], [-4.468, 11.169, 3.447], [0.0, 2.234, 3.447], [0.0, 6.702, 3.447], [-4.468, 4.468, 4.912], [-4.468, 8.936, 4.912], [0.0, 0.0, 4.912], [0.0, 4.468, 4.912], [0.0, 8.936, 4.912], [-6.702, 4.468, 6.376], [2.234, 4.468, 6.376], [2.234, 8.936, 6.376], [-2.234, 4.468, 6.376], [-2.234, 8.936, 6.376], [-2.254, 11.176, 8.086], [-6.869, 6.672, 8.125], [2.243, 6.698, 8.111], [-2.021, 2.228, 8.049], [-2.246, 6.677, 8.141], [-4.39, 2.516, 9.572], [-0.011, 2.445, 9.843], [0.029, 6.591, 9.96], [-4.486, 6.53, 9.95], [-4.482, 11.298, 9.981], [0.21, 9.075, 10.226], [-4.647, 8.903, 10.904], [-3.982, 6.05, 12.561], [-4.59, 11.93, 12.61], [-1.378, 4.174, 12.695], [1.664, 9.249, 12.698], [-2.453, 8.765, 12.744], [-7.735, 5.708, 12.758], [0.176, 6.433, 12.817], [-5.277, 3.292, 12.859], [-6.498, 9.171, 13.026], [2.283, 7.102, 14.108], [-1.951, 6.477, 14.117], [-0.39, 8.474, 14.169], [-4.567, 7.827, 14.198], [-0.793, 0.346, 14.212], [-7.322, 3.578, 14.244], [-3.888, 10.235, 14.252], [-3.297, 4.318, 14.229], [-5.68, 5.536, 14.245], [0.017, 2.787, 14.255], [0.539, 10.797, 14.318], [-1.673, 10.516, 15.397], [-6.778, 7.575, 15.406], [-0.959, 4.618, 15.467], [-2.625, 8.404, 15.547], [-1.958, 2.414, 15.533], [1.491, 8.998, 15.582], [-5.812, 9.684, 15.61], [0.217, 6.694, 15.623], [-7.866, 5.451, 15.635], [-5.1, 3.669, 15.672], [-4.667, 11.975, 15.672], [-3.851, 6.09, 15.676], [-0.622, 8.649, 16.79], [0.06, 2.759, 16.802], [-4.011, 1.919, 16.815], [-2.962, 4.197, 16.818], [-3.698, 10.15, 16.835], [-1.019, 0.502, 16.82], [-4.752, 7.924, 16.837], [1.141, 4.92, 16.846], [-1.819, 6.46, 16.832], [-5.87, 5.681, 16.852], [2.262, 7.141, 16.837], [-7.094, 3.463, 16.856], [-4.98, 3.811, 18.136], [-1.984, 2.344, 18.098], [-7.946, 5.337, 18.14], [-1.618, 10.525, 18.058], [1.402, 9.023, 18.126], [-4.638, 12.026, 18.155], [-2.714, 8.302, 18.113], [0.233, 6.799, 18.141], [-5.728, 9.778, 18.142], [-3.84, 6.056, 18.157], [-0.915, 4.589, 18.114], [-6.813, 7.544, 18.098], [-4.039, 1.953, 19.401], [-1.053, 0.499, 19.433], [-7.027, 3.446, 19.422], [-0.677, 8.687, 19.396], [2.275, 7.156, 19.449], [-3.661, 10.161, 19.411], [-1.805, 6.444, 19.436], [1.159, 4.926, 19.435], [-4.774, 7.93, 19.418], [-2.93, 4.181, 19.431], [0.063, 2.74, 19.402], [-5.901, 5.684, 19.431], [-4.97, 3.823, 20.714], [-1.99, 2.34, 20.708], [-7.952, 5.321, 20.71], [-1.616, 10.529, 20.701], [1.363, 9.037, 20.705], [-4.606, 12.02, 20.717], [-2.732, 8.297, 20.705], [0.231, 6.808, 20.718], [-5.709, 9.779, 20.722], [-3.851, 6.057, 20.715], [-0.888, 4.578, 20.72], [-6.823, 7.548, 20.711], [-4.033, 1.965, 22.003], [-1.065, 0.479, 22.005], [-7.021, 3.454, 22.004], [-0.689, 8.67, 21.999], [2.282, 7.175, 22.012], [-3.661, 10.158, 22.009], [-1.815, 6.436, 22.015], [1.171, 4.944, 22.014], [-4.775, 7.92, 22.007], [-2.925, 4.198, 22.02], [0.058, 2.716, 22.005], [-5.902, 5.686, 22.004], [1.356, 9.041, 23.272], [-4.609, 12.0, 23.307], [-1.61, 10.544, 23.301], [0.225, 6.783, 23.299], [-5.708, 9.79, 23.319], [-2.731, 8.306, 23.285], [-0.877, 4.572, 23.331], [-6.819, 7.568, 23.29], [-3.865, 6.045, 23.295], [-1.979, 2.363, 23.306], [-7.954, 5.312, 23.274], [-4.974, 3.816, 23.312], [-4.014, 1.97, 24.595], [-1.069, 0.478, 24.561], [-7.036, 3.451, 24.598], [-0.681, 8.669, 24.56], [2.253, 7.173, 24.594], [-3.644, 10.156, 24.626], [-1.847, 6.426, 24.592], [1.178, 4.939, 24.646], [-4.752, 7.928, 24.58], [-2.939, 4.203, 24.648], [0.091, 2.716, 24.593], [-5.92, 5.681, 24.568]]}, "structure_relaxed_in_r2scan": {"lattice_angstrom": [[4.468, 8.936, 0.0], [-8.936, 4.468, 0.0], [-3.49, -1.959, 42.214]], "species": ["Ni", "Ni", "Ni", "Ni", "Ni", "Ni", "Ni", "Ni", "Ni", "Ni", "Ni", "Ni", "V", "V", "V", "V", "V", "V", "V", "V", "V", "V", "V", "V", "Ni", "Ni", "Ni", "Ni", "Ni", "Ni", "Ni", "Ni", "Ni", "Ni", "Ni", "Ni", "Te", "Te", "Te", "Te", "Te", "Cd", "Cd", "Cd", "Cd", "Cd", "Te", "Te", "Te", "Te", "Te", "Zn", "Zn", "Zn", "Zn", "Zn", "Te", "Te", "Te", "Te", "Te", "Cd", "Cd", "Cd", "Cd", "Cd", "Te", "Te", "Te", "Te", "Te", "Zn", "Zn", "Zn", "Zn", "Zn", "Te", "Te", "Te", "Te", "Te", "Cd", "Cd", "Cd", "Cd", "Cd", "Te", "Te", "Te", "Te", "Te", "Zn", "Zn", "Zn", "Zn", "Zn", "Te", "Te", "Te", "Te", "Te", "Cd", "Cd", "Cd", "Cd", "Cd", "Te", "Te", "Te", "Te", "Te", "Zn", "Zn", "Zn", "Zn", "Te", "Te", "Te", "Te", "Zn", "Te", "Te", "Ni", "Ni", "Ni", "Ni", "Ni", "Ni", "Ni", "Ni", "Ni", "Ni", "Ni", "V", "V", "V", "V", "V", "V", "V", "V", "V", "V", "V", "V", "Ni", "Ni", "Ni", "Ni", "Ni", "Ni", "Ni", "Ni", "Ni", "Ni", "Ni", "Ni", "Ni", "Ni", "Ni", "Ni", "Ni", "Ni", "Ni", "Ni", "Ni", "Ni", "Ni", "Ni", "V", "V", "V", "V", "V", "V", "V", "V", "V", "V", "V", "V", "Ni", "Ni", "Ni", "Ni", "Ni", "Ni", "Ni", "Ni", "Ni", "Ni", "Ni", "Ni", "Ni", "Ni", "Ni", "Ni", "Ni", "Ni", "Ni", "Ni", "Ni", "Ni", "Ni", "Ni", "V", "V", "V", "V", "V", "V", "V", "V", "V", "V", "V", "V", "Ni", "Ni", "Ni", "Ni", "Ni", "Ni", "Ni", "Ni", "Ni", "Ni", "Ni", "Ni"], "cartesian_positions_angstrom": [[-4.479, 7.259, -16.335], [0.39, 2.069, -16.344], [-3.243, 9.504, -16.314], [0.809, 10.263, -16.321], [-0.446, 8.025, -16.296], [3.646, 8.751, -16.337], [-5.629, 5.023, -16.317], [-2.186, 11.741, -16.32], [-2.56, 3.561, -16.307], [1.554, 4.31, -16.31], [-1.524, 5.78, -16.295], [2.599, 6.519, -16.303], [-6.511, 6.894, -15.156], [-1.627, 1.709, -15.131], [-2.454, 7.628, -15.096], [-1.182, 9.989, -15.041], [-7.754, 4.593, -15.148], [1.559, 8.304, -15.132], [-5.252, 9.194, -15.118], [-0.457, 3.99, -15.104], [-3.627, 5.338, -15.094], [-4.253, 11.347, -14.998], [-4.575, 3.199, -14.915], [0.494, 6.136, -14.908], [2.612, 6.516, -13.788], [-2.215, 11.743, -13.803], [3.525, 8.823, -13.782], [1.773, 4.186, -13.727], [0.447, 2.04, -13.734], [-4.534, 7.263, -13.722], [0.944, 10.204, -13.702], [-1.692, 5.853, -13.712], [-5.879, 5.13, -13.723], [-2.362, 3.444, -13.688], [-3.072, 9.388, -13.667], [-0.596, 8.129, -13.656], [-3.861, 4.912, -12.36], [-0.246, 4.345, -12.346], [-7.906, 4.324, -12.266], [-5.135, 9.403, -12.275], [1.515, 8.158, -12.268], [-1.191, 10.318, -11.923], [-2.294, 7.503, -11.642], [-6.581, 6.849, -11.417], [-2.142, 2.074, -11.339], [2.224, 6.733, -9.666], [0.045, 11.109, -9.445], [-4.424, 6.837, -9.408], [0.062, 2.189, -9.387], [-0.41, 6.667, -9.2], [-4.096, 11.202, -9.194], [-4.472, 4.533, -7.944], [-4.463, 8.957, -7.816], [0.024, 0.038, -7.816], [-0.037, 4.354, -7.833], [-0.02, 8.966, -7.841], [-6.702, 4.468, -6.376], [2.234, 4.468, -6.376], [2.234, 8.936, -6.376], [-2.234, 4.468, -6.376], [-2.234, 8.936, -6.376], [-2.234, 11.169, -4.653], [-6.702, 6.702, -4.653], [2.234, 6.702, -4.653], [-2.234, 2.234, -4.653], [-2.234, 6.702, -4.653], [0.0, 11.169, -2.929], [-4.468, 6.702, -2.929], [-4.468, 11.169, -2.929], [0.0, 2.234, -2.929], [0.0, 6.702, -2.929], [-4.468, 4.468, -1.464], [-4.468, 8.936, -1.464], [0.0, 0.0, -1.464], [0.0, 4.468, -1.464], [0.0, 8.936, -1.464], [-6.702, 4.468, 0.0], [2.234, 4.468, 0.0], [2.234, 8.936, 0.0], [-2.234, 4.468, 0.0], [-2.234, 8.936, 0.0], [-2.234, 11.169, 1.724], [-6.702, 6.702, 1.724], [2.234, 6.702, 1.724], [-2.234, 2.234, 1.724], [-2.234, 6.702, 1.724], [0.0, 11.169, 3.447], [-4.468, 6.702, 3.447], [-4.468, 11.169, 3.447], [0.0, 2.234, 3.447], [0.0, 6.702, 3.447], [-4.468, 4.468, 4.912], [-4.468, 8.936, 4.912], [0.0, 0.0, 4.912], [0.0, 4.468, 4.912], [0.0, 8.936, 4.912], [-6.702, 4.468, 6.376], [2.234, 4.468, 6.376], [2.234, 8.936, 6.376], [-2.234, 4.468, 6.376], [-2.234, 8.936, 6.376], [-2.251, 11.172, 8.087], [-6.88, 6.664, 8.124], [2.262, 6.699, 8.109], [-2.032, 2.225, 8.043], [-2.273, 6.683, 8.144], [-4.393, 2.533, 9.575], [-0.017, 2.492, 9.826], [0.034, 6.609, 9.925], [-4.488, 6.533, 9.966], [-4.48, 11.337, 9.993], [0.234, 9.087, 10.2], [-4.703, 8.928, 10.856], [-3.985, 6.056, 12.599], [-4.592, 11.896, 12.666], [-1.342, 4.258, 12.696], [1.662, 9.243, 12.727], [-2.494, 8.669, 12.749], [-7.779, 5.695, 12.769], [0.196, 6.534, 12.745], [-5.251, 3.341, 12.865], [-6.525, 9.207, 13.026], [2.252, 7.092, 14.13], [-1.878, 6.438, 14.138], [-0.434, 8.527, 14.172], [-4.588, 7.842, 14.192], [-0.814, 0.385, 14.229], [-7.284, 3.567, 14.269], [-3.834, 10.214, 14.263], [-3.258, 4.277, 14.236], [-5.714, 5.539, 14.25], [0.016, 2.819, 14.265], [0.499, 10.801, 14.315], [-1.674, 10.516, 15.413], [-6.786, 7.598, 15.397], [-0.932, 4.603, 15.531], [-2.651, 8.37, 15.593], [-1.966, 2.353, 15.517], [1.46, 8.996, 15.618], [-5.804, 9.697, 15.617], [0.248, 6.73, 15.61], [-7.883, 5.436, 15.666], [-5.073, 3.701, 15.707], [-4.668, 11.966, 15.651], [-3.857, 6.094, 15.646], [-0.641, 8.656, 16.788], [0.062, 2.75, 16.796], [-4.023, 1.923, 16.819], [-2.956, 4.189, 16.805], [-3.698, 10.146, 16.826], [-1.012, 0.486, 16.822], [-4.76, 7.921, 16.825], [1.143, 4.919, 16.838], [-1.812, 6.448, 16.813], [-5.874, 5.686, 16.835], [2.275, 7.128, 16.854], [-7.091, 3.455, 16.844], [-4.988, 3.814, 18.136], [-1.982, 2.335, 18.095], [-7.94, 5.33, 18.143], [-1.624, 10.52, 18.065], [1.405, 9.015, 18.124], [-4.638, 12.022, 18.156], [-2.717, 8.295, 18.11], [0.226, 6.798, 18.132], [-5.725, 9.766, 18.141], [-3.836, 6.05, 18.147], [-0.92, 4.588, 18.12], [-6.814, 7.542, 18.102], [-4.036, 1.949, 19.409], [-1.05, 0.5, 19.431], [-7.036, 3.438, 19.428], [-0.668, 8.693, 19.401], [2.271, 7.143, 19.444], [-3.663, 10.16, 19.418], [-1.806, 6.441, 19.432], [1.153, 4.919, 19.433], [-4.768, 7.93, 19.417], [-2.94, 4.167, 19.43], [0.067, 2.741, 19.408], [-5.9, 5.679, 19.43], [-4.976, 3.817, 20.717], [-1.981, 2.34, 20.711], [-7.954, 5.319, 20.708], [-1.613, 10.528, 20.702], [1.375, 9.03, 20.701], [-4.621, 12.018, 20.72], [-2.721, 8.296, 20.7], [0.224, 6.803, 20.715], [-5.714, 9.778, 20.723], [-3.853, 6.054, 20.71], [-0.896, 4.579, 20.721], [-6.812, 7.546, 20.707], [-4.02, 1.956, 22.006], [-1.064, 0.48, 22.012], [-7.034, 3.455, 22.007], [-0.677, 8.667, 22.001], [2.268, 7.174, 22.018], [-3.658, 10.156, 22.009], [-1.827, 6.437, 22.02], [1.17, 4.939, 22.018], [-4.763, 7.915, 22.006], [-2.935, 4.198, 22.026], [0.073, 2.714, 22.009], [-5.907, 5.683, 22.007], [1.362, 9.045, 23.281], [-4.621, 11.989, 23.305], [-1.6, 10.548, 23.298], [0.209, 6.766, 23.299], [-5.702, 9.788, 23.314], [-2.72, 8.319, 23.286], [-0.884, 4.565, 23.328], [-6.803, 7.574, 23.294], [-3.876, 6.038, 23.297], [-1.965, 2.375, 23.31], [-7.956, 5.307, 23.282], [-4.986, 3.802, 23.31], [-4.011, 1.969, 24.6], [-1.065, 0.476, 24.573], [-7.044, 3.451, 24.599], [-0.672, 8.668, 24.568], [2.241, 7.171, 24.588], [-3.638, 10.157, 24.625], [-1.87, 6.431, 24.59], [1.183, 4.936, 24.647], [-4.734, 7.923, 24.582], [-2.951, 4.205, 24.654], [0.112, 2.709, 24.597], [-5.927, 5.682, 24.573]]}}], "notes_on_the_results": {"notes": ["in cells 1, 2 and 3 the two interfaces together are rich in the semiconductor's anions, as the search could choose among a face's endings and add atoms; a real contact with fewer to draw on could have another barrier", "the search could add or remove atoms at the chemical potentials given, as if from a reservoir, and the interface energy includes what that gained; had the two crystals been their only source, with pure elements left over or the alloy's proportions shifted, the same cells would give 1.54 J/m², or less if those elements reacted in turn", "along (001) this ordered alloy is a stack of pure planes, and the search tried only three of each face's four endings, so which parent compound's layer meets the contact, and a surplus of up to a plane, may come from that limit or from only a slight preference"]}, "run_times": ["structure search with the learned potential PET-MAD, 4 runs (173 to 229 atoms): 1,153 to 2,087 s each on 16 vCPUs (AMD EPYC).", "r²SCAN relaxation in our DFT code, 2 runs (173 to 176 atoms): 290 to 654 s each on 16 vCPUs (AMD EPYC).", "r²SCAN single point in our DFT code (176 atoms): 438 s on 60 vCPUs (AMD EPYC).", "r²SCAN single point in our DFT code, 2 runs (173 to 229 atoms): 388 to 415 s each on 60 vCPUs (AMD EPYC).", "r²SCAN relaxation in our DFT code (229 atoms): 601 s on 60 vCPUs (AMD EPYC)."]}